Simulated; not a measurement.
{"step": "CHC(O)CC(O)O* + O* → CC(O)CC(O)O* + OH*", "face": "Ir(100)", "about": "Part of a network of reactions for the thermal atomic layer deposition of Ir on itself. The slab was cut from the crystal at rev-vdW-DF2's lattice (a = 3.859 Å), and is 7.7 Å thick, with its lowest 60% of atoms held. In rev-vdW-DF2 its surface energy is 22% above that of the lowest face that was tried, (111). In rev-vdW-DF2's tests of this slab with Cl, CO and an adatom, a finer k-mesh than the energies' moved an energy of adsorption by up to 0.009 eV (0.5%), a wider cell (where the site was the same) by 0.02 eV (0.9%), and more held layers by 0.06 eV (3.3%), where the percentages are of those energies' mean size. This face is as it was cut. A real clean Ir(100) takes on a denser, nearly hexagonal top layer, which many adsorbates undo, and which wasn't calculated.", "method": "Plane-wave PAW DFT in our DFT code. rev-vdW-DF2 made the structures and vibrations, from starts that learned potentials proposed, and r²SCAN+rVV10, optB88-vdW and RPBE are single points on those structures. optB88-vdW is close kin to rev-vdW-DF2, so their agreement shows little, and RPBE has no dispersion, so it binds large fragments too weakly. A star marks what is adsorbed. Each fragment is alone in its cell on a clean face, where a film that grows is crowded and rough. Energies are electronic, with no zero-point energy unless they say so. The slab is Ir80, with its lowest 48 atoms held, in a cell of 1.19 nm² by 25 Å, with a dipole correction. Its k-mesh is 2×2 shifted for structures and 3×3 shifted for energies, which are extrapolated from a Gaussian smearing of 0.2 eV. Each energy had a search for lower electronic states. rev-vdW-DF2's also tested for a magnet, and the other methods have spin only where it found one. Wavenumbers are with the slab held still, so by the reduced mass the stretch of a bond to one of its atoms is too low, by up to about half where that atom is much the lighter. Reactants and products are each at their lowest found, and apart, from runs that aren't among those timed here. Atoms count as bonded within 1.22 times the sum of their covalent radii plus 0.1 Å, and hollows of different stacking aren't told apart.", "search": "The learned potential PET-MAD began 18 scans and 40 guesses with the bonds half made, and refined the lowest, which it also tried at 24 other places. Another learned potential climbed from 32 copies of the lowest tops. DFT tried 1 of the lowest paths, and a lower one may exist. Moves between sites and conformers are taken to be faster than the step. One calculator jumped between all these structures, which is the likely cause of any warning on its trajectory's energy.", "known_errors": ["Against 15 barriers of small molecules on Ru, Rh, Ir and NiAl, derived from measurements (three are those of functionals that match molecular beams, one of them RPBE), the mean absolute error was 0.41 eV (46% of the mean size) in rev-vdW-DF2, 0.50 (55%) in r²SCAN+rVV10, 0.35 (39%) in optB88-vdW and 0.16 (18%) in RPBE. On average rev-vdW-DF2 put the 7 from the gas 0.56 eV (77%) too low, the 5 splittings on the surface 0.29 eV (31%) too low and the 3 recombinations 0.28 eV (22%) too high. In rev-vdW-DF2, 29 differences between them of over 0.2 eV (0.87 on average) were 58% off, and 86% had the right sign. So rev-vdW-DF2 missed our pass mark (0.2 eV and 25%, with differences under 50% off and 85% right in sign). RPBE met it. Trends between faces are barely tested. No measured case had a halogen, a precursor or a large ligand, or was on Mo or a silicide.", "A random 162 steps were searched again on PET-MAD alone, about three times as hard and from another seed. In rev-vdW-DF2 its top was over 0.1 eV lower (about 14% of a typical barrier) in 24, and that much higher in 11. Only 10 of the lower ones were converged saddles that lead to the products, and those were at most 0.5 eV lower.", "As a test of the program alone, VASP made r²SCAN+rVV10 single points on the same structures for 1099 steps of smaller fragments without spin. Its barriers differed from our DFT code's by a mean 0.004 eV (0.6% of their mean size), and by at most 0.03."], "outcome": "The top is a saddle that was converged on DFT's forces, with a negative curvature along its mode. DFT relaxations from its two sides gave the structures before and after it. Those could stop at 0.05 eV/Å, so either may be a shelf and no true minimum.", "top_above_the_reactants_eV": {"rev-vdW-DF2": 0.7, "r²SCAN+rVV10": 0.74, "optB88-vdW": 0.76, "RPBE": 0.78, "range": "0.08 eV, 11% of their mean size (0.06 eV without RPBE)"}, "reaction_energy_eV": {"rev-vdW-DF2": 0.22, "r²SCAN+rVV10": 0.13, "optB88-vdW": 0.25, "RPBE": 0.19, "range": "0.12 eV, 61% of their mean size (0.12 eV without RPBE)", "signs": "agree"}, "rates": {"about": "By transition-state theory, at kT/h over the highest in free energy of the top and the two sides, with no tunnelling, diffusion or count of equivalent paths. Where two fragments meet, a constant is per site, and is to be multiplied by both coverages. The adsorbate's atoms vibrate harmonically on a rigid slab, with imaginary modes and those under 50 cm⁻¹ raised to that, which understates the entropy of what is loosely bound.", "°C": [200, 300, 400], "forward": {"rev-vdW-DF2_zero_point_change_to_the_top_eV": -0.15, "rev-vdW-DF2_prefactor_over_the_top_at_300_°C_per_s": "5.3e+12", "log10_rate_constant_per_s": {"rev-vdW-DF2": [6.8, 7.9, 8.7], "r²SCAN+rVV10": [6.4, 7.5, 8.4], "optB88-vdW": [6.2, 7.4, 8.2], "RPBE": [6.0, 7.2, 8.1], "range": [0.8, 0.7, 0.6], "range_without_RPBE": [0.6, 0.5, 0.5]}}, "backward": {"rev-vdW-DF2_zero_point_change_to_the_top_eV": -0.15, "rev-vdW-DF2_prefactor_over_the_top_at_300_°C_per_s": "3.9e+12", "log10_rate_constant_per_s": {"rev-vdW-DF2": [9.1, 9.7, 10.2], "r²SCAN+rVV10": [7.7, 8.5, 9.2], "optB88-vdW": [8.7, 9.4, 9.9], "RPBE": [7.9, 8.7, 9.3], "range": [1.4, 1.2, 1.0], "range_without_RPBE": [1.4, 1.2, 1.0]}}}, "in_rev-vdW-DF2": {"apart": {"CHC(O)CC(O)O*": "C to 2 Ir (×2); O to 2 Ir", "O*": "O to 2 Ir", "CC(O)CC(O)O*": "C to 2 Ir (×2); O to 2 Ir", "OH*": "O to 2 Ir"}, "along_the_path": {"before": {"eV_against_the_top_on_the_structures_mesh": -0.87, "parting_C1–H2_Å": 1.1, "forming_H2–O9_Å": 2.31, "bonded": "C to 2 Ir (×2); O to 2 Ir (×2)"}, "top": {"eV_against_the_top_on_the_structures_mesh": 0.0, "parting_C1–H2_Å": 1.39, "forming_H2–O9_Å": 1.27, "bonded": "C to 2 Ir (×2); O to 2 Ir (×2)"}, "after": {"eV_against_the_top_on_the_structures_mesh": -0.64, "parting_C1–H2_Å": 2.48, "forming_H2–O9_Å": 0.98, "bonded": "C to 2 Ir (×2); O to 2 Ir (×2)"}}, "at_the_top": {"bonds_to_the_slab_Å": {"C1–Ir(s)": [2.0, 2.0], "C5–Ir(s)": [2.08, 2.08], "O7–Ir(s)": [2.1, 2.1], "O9–Ir(s)": [2.02, 2.02]}, "own_bonds_Å": {"C1–H2": 1.39, "C1–C3": 1.52, "C3–O4": 1.21, "C3–C5": 1.55, "C5–C6": 1.5, "C6–O7": 1.45, "C6–O8": 1.19}, "bader_charge_e": -1.62, "bader_charges_e": {"C1": -0.45, "H2": 0.41, "C3": 1.03, "O4": -1.02, "C5": -0.27, "C6": 1.41, "O7": -0.88, "O8": -1.03, "O9": -0.81}, "work_function_eV": {"clean": 5.81, "with_it": 6.59}, "d_band_centre_of_the_bonded_atoms_when_clean_eV": -2.02, "largest_move_of_a_slab_atom_Å": 0.11, "wavenumbers_cm-1": "1579i 38 61 167 261 291 307 323 357 372 394 406 472 502 535 601 665 678 732 765 855 931 991 1085 1281 1670 1767", "structure_Å": "C1 0.00 0.00 1.45; H2 0.00 -1.36 1.78; C3 0.00 1.21 2.37; O4 -0.01 1.14 3.57; C5 0.00 2.55 1.57; C6 0.00 3.81 2.38; O7 0.00 5.03 1.59; O8 0.01 3.94 3.57; O9 0.00 -2.59 1.50; Ir(s) -1.43 -0.11 0.06; Ir(s) 1.43 -0.11 0.06; Ir(s) -1.40 2.57 0.03; Ir(s) 1.39 2.57 0.03; Ir(s) -1.43 5.27 0.06; Ir(s) 1.43 5.27 0.06; Ir(s) -1.42 -2.86 0.09; Ir(s) 1.42 -2.86 0.09"}}, "notes_on_the_results": {"doubts": ["The minimum just before the top, with the reactants side by side, lies 0.21 eV below them apart, so the barrier from there is that much higher."]}, "run_times": ["a search for a fragment's poses with the learned potential PET-MAD (88 atoms): 766 s on 16 vCPUs (Intel Xeon).", "a search for a step's saddles with the learned potential PET-MAD (89 atoms): 928 s on 16 vCPUs (Intel Xeon).", "rev-vdW-DF2 search for a saddle and its ends in our DFT code, with the learned potential PET-MAD choosing the steps (89 atoms): 1,225 s on 16 vCPUs (Intel Xeon).", "rev-vdW-DF2 relaxation of a slab in our DFT code (80 atoms): 58 s on 16 vCPUs (Intel Xeon).", "rev-vdW-DF2 single point on a slab in our DFT code, with a search for lower electronic states, 3 runs (80 to 89 atoms): 29 to 1,377 s each on 16 vCPUs (AMD EPYC, Intel Xeon).", "r²SCAN+rVV10 single point on a slab in our DFT code, with a search for lower electronic states, 2 runs (80 to 89 atoms): 193 to 557 s each on 16 vCPUs (AMD EPYC, Intel Xeon).", "optB88-vdW single point on a slab in our DFT code, with a search for lower electronic states, 2 runs (80 to 89 atoms): 49 to 83 s each on 16 vCPUs (AMD EPYC).", "RPBE single point on a slab in our DFT code, with a search for lower electronic states, 2 runs (80 to 89 atoms): 56 to 72 s each on 16 vCPUs (AMD EPYC, Intel Xeon).", "searches for saddles and their ends with a learned potential, and not DFT (89 atoms): 17 s on one shared H100.", "rev-vdW-DF2 force constants of an adsorbate by finite differences in our DFT code, 2 runs (89 atoms): 648 to 686 s each on 16 vCPUs (AMD EPYC, Intel Xeon)."]}